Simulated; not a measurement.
{"formula": "Cr2P2O7", "space_group": "C2/m", "property": "band gap and magnetic moments under pressure", "method": {"name": "r²SCAN+U (U = 1 eV on Cr), from cells of slightly less and more volume with the shape and atoms relaxed, at 0 K", "program": "dft", "known_error": "In our tests of r²SCAN on nine mostly stiff crystals without moments, the gap's dE/d ln V was on average 1.0 eV from the measured one and its dE/dP 7 meV per GPa, though a soft crystal's error per GPa can be many times that, and those tests say nothing of a magnet's slopes."}, "notes": ["The remaining notes are on the crystal's structure and ground state.", "In our tests on oxides, the gap in r²SCAN with a U missed measured ones by 0.5 eV on average, and was about as often too wide as too narrow.", "r²SCAN+U can choose the wrong magnetic order, or give one to a crystal that really has none."], "values": {"gap_slope_with_pressure_meV_per_GPa": -78.0, "gap_slope_with_log_volume_eV": 6.05, "least_direct_gap_slope_with_log_volume_eV": 5.53, "log_moment_slope_with_log_volume": 0.08, "hydrostatic_bulk_modulus_GPa": 77.6}, "structure": {"cell": {"a": 7.04, "b": 8.429, "c": 4.584, "beta": 108.35}, "sites": [["Cr", "4g", 0, 0.3118, 0], ["P", "4i", 0.1986, 0, 0.4097], ["O", "2c", 0, 0, 0.5], ["O", "4i", 0.3683, 0, 0.7189], ["O", "8j", 0.2022, 0.1497, 0.2299]], "relaxed_in": "r²SCAN+U (U = 1 eV on Cr)", "starting_structure": "a calculated one from the Alexandria database"}, "ground_state": {"method": "r²SCAN+U", "program": "dft", "energy_above_hull_meV_per_atom": 45, "band_gap_eV": 2.25, "magnetic_order": "antiferromagnetic"}, "notes_on_the_results": {"notes": ["With 2% less and more volume (steps of 0.02 in ln V), and the shape and atoms relaxed, in the same magnetic order, the pressure changes by +1.74 and −1.36 GPa, which is a bulk modulus of 77.6 GPa. Each 1% of volume changes a by 0.56%, b by 0.14% and c by 0.51%, and the angles too.", "The r²SCAN+U gap changes by −124 meV when squeezed and by +118 meV when stretched, so dE/d ln V is 6.05 eV and dE/dP is −78.0 meV per GPa.", "The least direct gap changes by −113 meV when squeezed and by +108 meV when stretched, so its dE/d ln V is 5.53 eV and its dE/dP is −71.3 meV per GPa.", "The integral of the spin density's size, which is 0.74 μB per atom, changes by −0.16% when squeezed and by +0.15% when stretched, so d ln m/d ln V is 0.08.", "The remaining notes are on the crystal's structure and ground state.", "Another structure of this formula, a measured one (COD 2100551) in space group C2/c, lies 6 meV per atom below the crystal."]}, "run_times": {"this_property": ["r²SCAN+U relaxation in a fixed cell, 7 runs (22 atoms, 144 k-points, spin-polarised): from 23 s (2 steps) to 40 s (6 steps) on 16 vCPUs (AMD EPYC), summing to 3.8 min.", "r²SCAN+U single point with band energies, 3 runs (22 atoms, 144 k-points, spin-polarised): from 18 s (bands at 42 k-points) to 24 s (bands at 48 k-points) on 16 vCPUs (AMD EPYC), summing to 61 s.", "Together these used 77 vCPU-minutes."]}}